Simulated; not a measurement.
{"formula": "AgGaS2", "space_group": "I-42d", "property": "the optical frequencies, with the atoms that move in each", "method": {"name": "lattice dynamics at Γ, starting from the crystal as relaxed in revPBE+D3", "program": "our DFT code", "run_in": "revPBE+D3", "as_run": ["Our DFT code calculated the vibrations at Γ by perturbation theory in revPBE+D3, for the relaxed crystal."], "in_general": "The harmonic frequencies at the zone centre of the primitive cell are calculated in the ground state's own method and magnetic order, for a metal or an insulator. They leave out the longitudinal shift, anharmonicity and the rest of the zone, so they can't show that a crystal is stable. Against 15 or more crystals' measurements, r²SCAN's and HSE06's highest frequency was typically 2 or 3% off, more if soft. Our DFT code gives the force constants, or VASP the forces on displaced atoms, from which our own scripts take them. The scripts impose the crystal's symmetry and the acoustic sum rule, and find the modes."}, "notes": ["Our DFT code calculated the vibrations at Γ by perturbation theory in revPBE+D3, for the relaxed crystal."], "caution": "Some of these results are doubtful; see the notes after them.", "structure": {"cell": {"a": 5.725, "c": 10.252}, "sites": [["Ag", "4a", 0, 0, 0], ["Ga", "4b", 0, 0, 0.5], ["S", "8d", 0.2853, 0.25, 0.125]], "relaxed_in": "revPBE+D3", "starting_structure": "a measured one from the Crystallography Open Database"}, "values": {"lowest_optical_vibration_at_Γ_in_cm⁻¹": 18, "highest_vibration_at_Γ_without_the_longitudinal_shift_in_cm⁻¹": 369}, "notes_on_the_results": {"notes": ["Optical vibrations at Γ in cm⁻¹, each with the element that has the largest share of its kinetic energy: 18 (×2, 78% Ag), 58 (89% Ag), 60 (47% Ag), 96 (×2, 50% Ga), 159 (×2, 56% Ga), 186 (73% Ga), 210 (81% S), 230 (×2, 82% S), 249 (100% S), 295 (100% S), 324 (×2, 61% S), 335 (79% S), 358 (100% S), 364 (81% S), 369 (×2, 80% S). In a polar crystal these are the transverse frequencies.", "The lowest frequency is too near zero to tell whether the crystal would distort, since for such a vibration a real one under 20 cm⁻¹ can't be told from an imaginary one.", "Each element's frequency in cm⁻¹, if one of its atoms moved in every primitive cell, all in step, with the other atoms held, as a root mean square over sites and directions: Ag 93, Ga 205 and S 283. The root mean square of all the frequencies at Γ, with the three acoustic ones as zero, is 230 cm⁻¹."], "on_the_method": {"caveats": ["The lowest frequency is too near zero to tell whether the crystal would distort, since for such a vibration a real one under 20 cm⁻¹ can't be told from an imaginary one."]}}, "run_times": {"this_calculation": ["Our DFT code, revPBE+D3 DFPT Γ-point phonons with their ground state, 2 runs (8 atoms): 66 s (147 k-points) and 2.8 min (600 k-points) on 16 vCPUs (Intel Xeon)."]}}